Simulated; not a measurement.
{"formula": "Y2MnIr4Ga3", "space_group": "P-4m2", "property": "magnetic moments under pressure", "method": {"name": "r²SCAN, from cells of slightly less and more volume with the shape and atoms relaxed, at 0 K", "program": "dft", "known_error": "In our tests of r²SCAN on three strongly magnetic metals, the net moment's fall with pressure was within 12% of the measured one in two of them, but three times too small in YFe₂, and in 29 crystals whose d ln m/d ln V was 1 or more, another meta-GGA found no magnetic order in half, and typically differed by a factor of two in the rest."}, "notes": ["The values leave out spin–orbit coupling.", "The remaining notes are on the crystal's structure and ground state.", "r²SCAN can give a metal moments that are too large, or that the real one lacks, and can choose the wrong order."], "values": {"log_moment_slope_with_log_volume": 0.53, "hydrostatic_bulk_modulus_GPa": 150}, "structure": {"cell": {"a": 4.199, "c": 10.168}, "sites": [["Y", "2g", 0, 0.5, 0.2657], ["Mn", "1a", 0, 0, 0], ["Ir", "1c", 0.5, 0.5, 0.5], ["Ir", "1d", 0, 0, 0.5], ["Ir", "2g", 0, 0.5, 0.8665], ["Ga", "1b", 0.5, 0.5, 0], ["Ga", "2g", 0, 0.5, 0.6274]], "relaxed_in": "r²SCAN", "starting_structure": "a calculated one from the Alexandria database"}, "ground_state": {"method": "r²SCAN", "program": "dft", "energy_above_hull_meV_per_atom": 26, "magnetic_order": "antiferromagnetic"}, "notes_on_the_results": {"notes": ["With 2% less and more volume (steps of 0.02 in ln V), and the shape and atoms relaxed, in the same magnetic order, the pressure changes by +3.13 and −2.87 GPa, which is a bulk modulus of 150 GPa. Each 1% of volume changes a by 0.40% and c by 0.21%.", "The integral of the spin density's size, which is 0.51 μB per atom, changes by −1.09% when squeezed and by +1.02% when stretched, so d ln m/d ln V is 0.53."]}, "run_times": {"this_property": ["r²SCAN relaxation in a fixed cell, 7 runs (20 atoms, 294 k-points, spin-polarised): from 38 s (2 steps) to 3.5 min (3 steps) on 16 vCPUs, summing to 13 min."]}}